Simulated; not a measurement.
{"material": "amorphous SiO₂/largely crystalline HfO₂ with an oxide layer of 75% Sr and 25% Nd", "family": "dipole layers between amorphous silica and largely crystalline hafnia", "design": {"dopant": "Nd", "codopant": "Sr", "share": 75}, "added_cations_1e14_per_cm2": {"Nd": 1.81, "Sr": 5.44}, "method": "Learned potentials made this structure. NEP89 quenched the two films, and PET-MAD relaxed them, and then, with every mass set to 25 u, melted the middle of the stack at 5000 K, held it at 3200 K for 4.5 ps, cooled it to 1400 K in 9 ps and then to 100 K, and relaxed it. r²SCAN in our DFT code at 500 eV (PAW, Γ point, dipole correction) then relaxed it for up to 12 steps, towards 0.12 eV/Å. Atoms tagged 0 stayed where the potentials put them, and those tagged 2 moved as one body. The undoped stacks' and crystalline oxides' values were calculated beforehand in our DFT code, with the same PAW files. A threshold shift is the vacuum step of a blank, which is the same stack with a layer of HfO₂, less this stack's. The learned potential is poor for open 4f shells, so it melted La in place of Nd, and only the DFT relaxation tells the two apart. There Nd is trivalent, with its 4f electrons held in the core, so their levels are left out of the gap.", "check_against_measurements": "This method missed its check: for six elements, differences between mean shifts were 0.32 V off, where 0.25 was allowed and predicting no change gives 0.44. That supports a large change's direction, and not its size. The other quantities are unchecked. No measured shift was compared for Nd. Measured with Sr alone, in other stacks: the most negative of five caps of unknown dose (Kirsch et al., Applied Physics Letters, 2008), whose shifts were 0.25 to 0.6 V in size (Sivasubramani et al., VLSI Symposium 2007).", "limits": "There is no silicon channel, gate metal or fixed charge, and the layer was put at the interface by hand. The potentials have no explicit long-range electrostatics. PET-MAD's energies favour large dipoles more than r²SCAN's do, so it probably exaggerates differences between layers. The slab's free faces can set its gap. The melt's height is fixed by an assumed volume for each oxide, which the added thickness mostly repeats.", "note": "This is one small glass. Its step scatters from glass to glass by 0.6 to 1.2 V, depending on the layer, so only the mean of many is a prediction. A state's shares are as our DFT code divides it among the atoms, and another division would give other shares.", "caution": "Some of these results are doubtful; see the notes after them.", "zero_of_the_shifts": "The blank only adds HfO₂ to HfO₂, which should shift nothing, yet its vacuum step lies 0.26 ± 0.05 V from that of the stack with no layer, for an unknown cause. So the zero of these shifts is unsure by about that much, and those from the blank were mostly more negative than the measured ones.", "threshold_shift_of_all_cells_V": {"mean": -0.955, "standard_error": 0.083, "cells": 128, "mean_from_the_stack_with_no_layer": -0.69}, "r2SCAN": {"vacuum_step_hafnia_less_silica_eV": 0.55, "slab_gap_eV": 3.531, "highest_filled_state_shares": {"O": 0.94, "Si": 0.0, "Hf": 0.01, "Nd": 0.03, "Sr": 0.01}, "lowest_empty_state_shares": {"O": 0.71, "Si": 0.22, "Hf": 0.0, "Nd": 0.0, "Sr": 0.06}, "threshold_shift_V": -1.695, "largest_force_left_eV_per_angstrom": 0.093, "dopants": {"Nd": {"effective_coordination_number": 4.64, "oxygen_bond_angstrom": 2.322, "share_of_its_oxygens_on_Si": 0.33, "share_of_its_oxygens_on_Hf": 0.44}, "Sr": {"effective_coordination_number": 4.8, "oxygen_bond_angstrom": 2.484, "share_of_its_oxygens_on_Si": 0.62, "share_of_its_oxygens_on_Hf": 0.38}}, "Si_O_Si_bridges": 43, "oxygens_on_one_Si": 10, "O_O_bonds": 0}, "structure_from_the_learned_potentials": {"cell_angstrom": [10.5, 10.5, 29.0], "elements": "O O O O O O O O O Si O O Si Si O Si Si Si O O O O O O O Si O O O O O Si O O O O O O O O O O Si Si Si O Si O O O Si O O O Si Si O O Si Si Si O Si O Si Si O O Si O Si Si O Hf O O Hf Hf Hf O O Hf Hf O O O O Hf O O O O Hf Hf Hf Hf Hf O O O O Hf Hf O O O Hf O Hf O O O Hf Hf O O Hf O O Hf O Hf O O O Hf Hf O O O O O O Hf O O O O O O O O O O O Nd Sr O O O Sr O Nd Sr O O O Sr Sr Sr O", "tags": "01101110110101000101001000100111001000011100110111111101000100000100111121112212122111121122111111222112222212221121222222121221111122122212111111111111111111111", "positions_angstrom": [[2.528, 2.356, 7.829], [1.075, 9.244, 9.996], [6.96, 4.379, 11.514], [9.384, 2.866, 5.556], [1.645, 0.72, 12.216], [2.396, 7.124, 11.046], [6.956, 7.495, 14.858], [5.701, 1.542, 8.214], [5.433, 4.012, 9.307], [2.339, 8.17, 9.865], [9.777, 0.232, 5.825], [7.726, 6.823, 11.594], [1.121, 2.605, 8.603], [9.391, 3.418, 13.199], [4.651, 5.591, 5.286], [5.046, 5.304, 8.44], [5.757, 1.38, 6.601], [10.017, 9.719, 9.824], [10.267, 6.33, 7.641], [8.056, 2.506, 12.951], [6.161, 8.542, 7.943], [0.676, 4.146, 8.446], [5.227, 9.531, 14.101], [8.3, 8.687, 6.274], [2.06, 7.514, 8.427], [2.782, 2.344, 6.21], [2.684, 9.703, 13.811], [6.246, 7.569, 5.5], [6.214, 5.723, 7.408], [8.97, 8.833, 10.682], [9.972, 0.676, 10.559], [8.262, 5.335, 11.314], [2.756, 3.814, 5.522], [6.211, 10.37, 6.127], [4.025, 2.118, 10.336], [10.495, 1.789, 7.761], [9.468, 9.701, 8.28], [2.093, 6.323, 6.117], [4.251, 1.66, 5.988], [3.848, 8.936, 9.643], [1.355, 2.364, 10.162], [6.255, 8.729, 10.572], [6.706, 8.83, 6.446], [8.045, 3.649, 6.142], [3.809, 9.11, 14.888], [3.714, 9.965, 16.23], [3.29, 5.213, 6.105], [0.39, 6.12, 15.088], [9.773, 3.463, 14.732], [4.948, 6.607, 9.421], [1.721, 0.581, 13.925], [6.587, 1.986, 10.67], [7.471, 9.184, 12.889], [9.224, 4.929, 12.569], [1.117, 7.121, 7.155], [6.7, 2.843, 12.092], [1.428, 1.684, 5.561], [7.371, 4.934, 5.314], [9.78, 4.975, 8.408], [0.58, 1.555, 11.34], [6.162, 5.963, 5.803], [6.855, 2.518, 6.166], [9.676, 9.382, 6.709], [8.59, 4.231, 7.582], [10.389, 1.69, 6.129], [5.314, 8.223, 9.327], [3.717, 4.89, 7.635], [0.492, 8.458, 6.464], [7.613, 8.426, 11.463], [9.11, 5.225, 9.902], [5.39, 2.373, 9.583], [6.806, 9.04, 14.442], [3.619, 9.016, 23.714], [3.585, 4.182, 18.275], [3.618, 2.696, 19.706], [3.698, 4.068, 16.259], [1.87, 2.616, 23.284], [1.87, 7.865, 23.281], [0.138, 4.145, 18.556], [7.122, 6.575, 23.65], [8.98, 2.963, 17.944], [3.619, 5.201, 22.183], [5.37, 7.864, 23.282], [1.778, 0.222, 18.1], [1.733, 2.968, 17.975], [2.652, 1.791, 14.416], [7.163, 5.477, 19.943], [0.123, 10.451, 22.183], [0.104, 7.966, 19.856], [1.801, 5.441, 18.086], [0.118, 3.766, 23.707], [5.369, 9.331, 21.894], [1.876, 1.581, 19.559], [5.413, 1.613, 19.547], [5.372, 6.887, 19.542], [0.154, 9.402, 18.453], [7.113, 4.199, 18.199], [7.15, 8.019, 19.709], [0.121, 6.577, 23.65], [3.621, 1.326, 23.656], [1.87, 4.08, 21.892], [7.117, 9.454, 18.232], [3.595, 9.47, 18.257], [8.872, 9.335, 21.89], [1.872, 1.353, 21.702], [8.873, 6.606, 21.696], [8.87, 2.614, 23.277], [0.121, 9.018, 23.708], [8.864, 1.583, 19.563], [7.117, 3.764, 23.703], [5.367, 1.352, 21.696], [7.121, 1.325, 23.647], [8.862, 6.862, 19.561], [1.91, 6.842, 19.552], [5.37, 6.603, 21.698], [8.926, 8.2, 17.85], [5.368, 2.614, 23.277], [8.869, 4.083, 21.889], [8.876, 1.355, 21.694], [0.119, 5.2, 22.182], [1.872, 6.602, 21.698], [7.12, 10.448, 22.181], [0.091, 0.167, 20.051], [3.62, 3.767, 23.71], [3.645, 7.983, 19.736], [7.119, 5.2, 22.182], [3.62, 10.449, 22.187], [0.119, 5.457, 20.091], [5.468, 0.3, 18.026], [5.304, 5.508, 18.088], [3.592, 5.47, 20.018], [3.631, 0.188, 19.967], [1.873, 9.329, 21.89], [8.871, 7.867, 23.278], [7.17, 0.155, 19.965], [3.62, 6.575, 23.654], [0.12, 1.325, 23.654], [5.368, 4.081, 21.887], [5.403, 8.266, 17.907], [7.12, 9.016, 23.707], [8.949, 0.228, 18.002], [7.166, 2.702, 19.753], [0.111, 2.699, 19.948], [9.04, 5.502, 18.054], [7.201, 4.624, 16.247], [1.696, 4.111, 15.083], [4.754, 1.828, 15.75], [0.039, 2.724, 12.289], [2.561, 4.984, 13.295], [1.839, 8.26, 18.014], [4.329, 0.471, 12.014], [0.319, 0.332, 14.59], [8.85, 6.228, 15.759], [1.69, 7.224, 13.402], [5.426, 2.545, 12.995], [3.583, 7.552, 14.926], [5.431, 2.963, 17.955], [5.175, 5.937, 15.654], [9.027, 1.324, 15.77], [3.216, 4.453, 11.224], [7.338, 10.025, 15.608]]}, "structure_after_r2SCAN": {"cell_angstrom": [10.5, 10.5, 29.0], "elements": "O O O O O O O O O Si O O Si Si O Si Si Si O O O O O O O Si O O O O O Si O O O O O O O O O O Si Si Si O Si O O O Si O O O Si Si O O Si Si Si O Si O Si Si O O Si O Si Si O Hf O O Hf Hf Hf O O Hf Hf O O O O Hf O O O O Hf Hf Hf Hf Hf O O O O Hf Hf O O O Hf O Hf O O O Hf Hf O O Hf O O Hf O Hf O O O Hf Hf O O O O O O Hf O O O O O O O O O O O Nd Sr O O O Sr O Nd Sr O O O Sr Sr Sr O", "tags": "01101110110101000101001000100111001000011100110111111101000100000100111121112212122111121122111111222112222212221121222222121221111122122212111111111111111111111", "positions_angstrom": [[2.528, 2.356, 7.829], [1.128, 9.288, 9.932], [7.015, 4.27, 11.576], [9.384, 2.866, 5.556], [1.609, 0.55, 12.139], [2.365, 7.093, 10.993], [7.17, 7.298, 14.588], [5.701, 1.542, 8.214], [5.486, 4.02, 9.281], [2.355, 8.18, 9.858], [9.777, 0.232, 5.825], [7.732, 6.728, 11.519], [1.121, 2.605, 8.603], [9.557, 3.328, 13.119], [4.651, 5.591, 5.286], [5.046, 5.304, 8.44], [5.757, 1.38, 6.601], [10.052, 9.685, 9.802], [10.267, 6.33, 7.641], [8.254, 2.373, 12.844], [6.161, 8.542, 7.943], [0.676, 4.146, 8.446], [5.429, 9.319, 13.815], [8.3, 8.687, 6.274], [2.06, 7.514, 8.427], [2.782, 2.344, 6.21], [2.872, 9.479, 13.542], [6.246, 7.569, 5.5], [6.214, 5.723, 7.408], [9.069, 8.672, 10.574], [9.937, 0.629, 10.546], [8.295, 5.244, 11.335], [2.756, 3.814, 5.522], [6.211, 10.37, 6.127], [4.087, 2.168, 10.355], [10.495, 1.789, 7.761], [9.468, 9.701, 8.28], [2.093, 6.323, 6.117], [4.251, 1.66, 5.988], [3.876, 8.932, 9.655], [1.431, 2.205, 10.092], [6.328, 8.681, 10.543], [6.706, 8.83, 6.446], [8.045, 3.649, 6.142], [4.025, 8.863, 14.591], [3.921, 9.729, 15.911], [3.29, 5.213, 6.105], [0.578, 5.793, 14.955], [10.08, 3.174, 14.588], [4.939, 6.606, 9.407], [1.838, 0.292, 13.813], [6.67, 1.951, 10.606], [7.727, 9.124, 12.777], [9.283, 4.865, 12.583], [1.117, 7.121, 7.155], [6.839, 2.695, 12.083], [1.428, 1.684, 5.561], [7.371, 4.934, 5.314], [9.78, 4.975, 8.408], [0.616, 1.46, 11.283], [6.162, 5.963, 5.803], [6.855, 2.518, 6.166], [9.676, 9.382, 6.709], [8.59, 4.231, 7.582], [10.389, 1.69, 6.129], [5.334, 8.211, 9.336], [3.717, 4.89, 7.635], [0.492, 8.458, 6.464], [7.713, 8.331, 11.377], [9.144, 5.155, 9.914], [5.447, 2.389, 9.587], [6.98, 8.847, 14.254], [3.889, 8.761, 23.311], [3.862, 3.942, 17.91], [3.874, 2.443, 19.303], [3.963, 3.806, 15.896], [2.14, 2.36, 22.881], [2.141, 7.609, 22.879], [0.39, 3.88, 18.169], [7.392, 6.32, 23.248], [9.227, 2.69, 17.565], [3.889, 4.945, 21.78], [5.64, 7.608, 22.88], [2.042, -0.039, 17.72], [1.98, 2.704, 17.56], [2.75, 1.539, 14.237], [7.406, 5.236, 19.554], [0.394, 10.195, 21.78], [0.354, 7.726, 19.434], [2.077, 5.169, 17.686], [0.388, 3.511, 23.304], [5.639, 9.075, 21.491], [2.131, 1.328, 19.164], [5.682, 1.368, 19.178], [5.638, 6.638, 19.144], [0.422, 9.154, 18.032], [7.373, 3.959, 17.832], [7.426, 7.776, 19.294], [0.391, 6.321, 23.247], [3.892, 1.071, 23.253], [2.141, 3.824, 21.489], [7.346, 9.225, 17.82], [3.853, 9.203, 17.921], [9.143, 9.079, 21.487], [2.142, 1.098, 21.299], [9.144, 6.35, 21.293], [9.14, 2.358, 22.874], [0.391, 8.762, 23.305], [9.122, 1.323, 19.186], [7.388, 3.509, 23.3], [5.637, 1.096, 21.293], [7.392, 1.069, 23.244], [9.118, 6.625, 19.191], [2.163, 6.581, 19.147], [5.64, 6.347, 21.296], [9.177, 7.907, 17.389], [5.639, 2.359, 22.874], [9.14, 3.828, 21.486], [9.146, 1.099, 21.291], [0.39, 4.944, 21.779], [2.143, 6.346, 21.296], [7.391, 10.193, 21.778], [0.361, -0.082, 19.641], [3.89, 3.512, 23.307], [3.897, 7.721, 19.368], [7.389, 4.944, 21.779], [3.89, 10.194, 21.785], [0.403, 5.212, 19.684], [5.702, 0.067, 17.651], [5.571, 5.272, 17.669], [3.87, 5.22, 19.613], [3.891, -0.056, 19.589], [2.143, 9.073, 21.487], [9.142, 7.611, 22.876], [7.419, -0.077, 19.566], [3.89, 6.32, 23.251], [0.391, 1.07, 23.251], [5.638, 3.826, 21.485], [5.646, 8.03, 17.541], [7.391, 8.76, 23.304], [9.2, -0.051, 17.64], [7.435, 2.469, 19.378], [0.373, 2.457, 19.558], [9.275, 5.23, 17.721], [7.494, 4.406, 15.871], [1.924, 3.866, 14.906], [4.961, 1.553, 15.498], [0.166, 2.763, 12.084], [2.725, 4.814, 13.107], [2.106, 7.989, 17.615], [4.354, 0.436, 11.954], [0.505, -0.103, 14.544], [9.031, 6.134, 15.6], [1.798, 7.022, 13.388], [5.655, 2.261, 13.041], [3.843, 7.305, 14.633], [5.708, 2.721, 17.582], [5.426, 5.571, 15.163], [9.184, 1.098, 15.506], [3.039, 4.466, 10.975], [7.452, 9.798, 15.466]]}, "notes_on_the_results": {"known_limit": "Where our DFT code holds a lanthanide's 4f shell in the core, it uses pslibrary's PAW files with an added f projector. That projector was set by agreement with VASP, so a repeat in VASP isn't wholly independent. "}, "run_times": ["melt and quench of 2 cells with the learned potential PET-MAD, 64 runs (161 atoms): 1,930 to 5,712 s each on 4 vCPUs (AMD EPYC, Intel Xeon).", "r²SCAN relaxation in our DFT code, 128 runs (161 atoms): 146 to 1,354 s each on 16 vCPUs (AMD EPYC, Intel Xeon).", "HSE06 single point in our DFT code, 4 runs (161 atoms): 535 to 1,103 s each on 16 vCPUs (AMD EPYC, Intel Xeon)."]}